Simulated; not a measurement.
{"formula": "C11H10Cu2I2N2S", "space_group": "P-1", "property": "point defect", "of": {"defect": "H vacancy", "site": ["H", "2i", 0.0173, 0.297, 0.0259]}, "method": {"name": "HSE06 supercell at one k-point, with the atoms held where r²SCAN+rVV10 left them after a search in PBEsol, and corrected for its size", "program": "VASP 6.6.1, with our DFT code for the band gap and the permittivities, and pydefect 0.10.1 for the correction"}, "notes": ["The remaining notes are on the crystal's structure and ground state.", "r²SCAN binds monovalent Cu in halides too weakly against divalent Cu and the metal, by 0.3 to 0.5 eV for each Cu atom in our tests against measurement. So it makes the real CuCl, CuBr and CuI unstable, and halides with less Cu too stable.", "r²SCAN+rVV10 puts Cu's and Ag's filled d levels too high, so such a compound's gap is typically 0.6 to 1.1 eV too narrow, and can close."], "caution": "Some of these results are doubtful; see the notes after them.", "values": {"stable_charges": null, "transition_levels": null}, "structure": {"cell": {"a": 7.62, "b": 8.358, "c": 11.757, "alpha": 93.45, "beta": 91.34, "gamma": 109.84}, "sites": [["N", "2i", 0.1274, 0.4238, 0.3769], ["N", "2i", 0.2003, 0.22, 0.1219], ["H", "2i", 0.0173, 0.297, 0.0259], ["H", "2i", 0.0209, 0.1927, 0.4487], ["H", "2i", 0.0929, 0.888, 0.2863], ["H", "2i", 0.1167, 0.3822, 0.7706], ["H", "2i", 0.2057, 0.6509, 0.2997], ["H", "2i", 0.2273, 0.1561, 0.7989], ["H", "2i", 0.2631, 0.9471, 0.9321], ["H", "2i", 0.3068, 0.856, 0.6078], ["H", "2i", 0.4131, 0.0735, 0.3179], ["H", "2i", 0.4937, 0.0875, 0.1757], ["Cu", "2i", 0.3916, 0.4476, 0.4122], ["Cu", "2i", 0.4302, 0.4095, 0.0804], ["C", "2i", 0.0155, 0.715, 0.5991], ["C", "2i", 0.0283, 0.2005, 0.0805], ["C", "2i", 0.0704, 0.9719, 0.2251], ["C", "2i", 0.0872, 0.541, 0.3181], ["C", "2i", 0.092, 0.4769, 0.7199], ["C", "2i", 0.1064, 0.0512, 0.8212], ["C", "2i", 0.1275, 0.9344, 0.8945], ["C", "2i", 0.1994, 0.7423, 0.6319], ["C", "2i", 0.2212, 0.1073, 0.1936], ["C", "2i", 0.239, 0.6212, 0.6943], ["C", "2i", 0.4156, 0.1348, 0.2383], ["S", "2i", 0.4671, 0.6352, 0.7374], ["I", "2i", 0.3738, 0.6939, 0.0658], ["I", "2i", 0.3974, 0.2275, 0.563]], "relaxed_in": "r²SCAN+rVV10", "starting_structure": "a measured one from the Crystallography Open Database"}, "ground_state": {"method": "r²SCAN+rVV10", "program": "our DFT code", "energy_above_hull_meV_per_atom": 224, "magnetic_order": "none"}, "notes_on_the_results": {"notes": ["Charges from +3 to −1 were calculated, in a supercell of 112 atoms whose images lie 9.2 Å apart. There, at one mean-value k-point, away from Γ, VASP relaxed twelve defect structures with PBEsol, and then, with r²SCAN+rVV10, the best at each charge that the defect held. A relaxation stops, often at its first step in the second functional, once it is predicted to gain under 4 meV more in the first or 8 meV in the second, and that gain is counted. One that runs out of steps may have up to 50 meV left. The size correction (after Kumagai and Oba) uses a static permittivity of 3.7 to 5.1 by axis. Of two sites it is on the one that is lowest at a charge of +1, by 0.19 eV in PBEsol. Its other charges were started only there, and on another site its levels may differ. Of the ten sites that H has, only three were calculated.", "VASP then ran HSE06 on three of the defect's structures and on the perfect cell, with the atoms held. Those are the states that were stable in r²SCAN or might become so, and the hybrid hasn't tested any other charge. The valence-band top is the perfect cell's highest level, moved by r²SCAN's step from its k-point to the true top, and the gap of 2.8 eV is HSE06's by our DFT code. These values leave out spin–orbit coupling, which narrows the ground state's gap by 0.04 eV.", "Its levels in HSE06 aren't settled, since not every run finished soundly.", "Counting from the valence-band top, the study from r²SCAN+rVV10's energies, in the same gap, has (0/−1) at 1.31 eV.", "These further numbers aren't settled. By HSE06's own states, at 0 and −1, (0/−1) lies 1.11 eV above the valence-band top."], "on_the_method": {"known_error": "This sort of defect wasn't checked systematically, but donors' levels deeper than 0.1 eV were 0.3 eV from measured ones on average, and anion vacancies' 0.5 eV."}}, "run_times": {"this_property": ["Our DFT code, r²SCAN single point, 2 runs (56 atoms): 11 s (18 k-points) and 24 s (60 k-points) on 16 vCPUs (AMD EPYC).", "Our DFT code, r²SCAN single point with band energies, 3 runs (56 atoms): from 30 s (18 k-points, bands at 64 k-points) to 48 s (32 k-points, bands at 4 k-points) on 16 vCPUs, summing to 1.8 min.", "Our DFT code, HSE06 single point with band energies (56 atoms, 18 k-points, bands at 3 k-points): 7.6 min on 32 vCPUs (Intel Xeon).", "Our DFT code, r²SCAN DFPT Γ-point phonons, permittivity and Born charges with their ground state (56 atoms, 24 k-points, further k-points of its own for the field's response): 13 min on 16 vCPUs (Intel Xeon).", "pydefect, finite-size charge corrections, 12 runs: 2 to 4 s each on 4 vCPUs, summing to 33 s.", "Its runs, timed or not, include those on the perfect crystal, and the semilocal search for the defect's structures."]}}